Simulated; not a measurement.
{"formula": "LaFe4Ge6", "space_group": "I-42m", "property": "Bader charges", "method": {"name": "r²SCAN, with Bader's analysis of the density", "program": "our DFT code", "known_error": "In our tests on over 100 crystals, our DFT code's and VASP's mean charges of an element differed by 0.01 e in the median, and by about 0.3 e at most, in perchlorates, where our DFT code's match a calculation with all the electrons."}, "notes": ["Sites are numbered by element in the order of the structure's list, and are given only where an element's atoms differ by 0.05 e or more.", "A Bader charge is not an oxidation state: in a salt it's usually smaller, and in an alloy it also counts how the atoms share the space.", "Our own script averages the atoms' charges, and gives any maximum of the density on a bond between two like atoms of a non-metal or metalloid to those atoms.", "Electrons between the atoms, as in an electride, count as an atom's unless the density has a maximum there.", "The remaining notes are on the crystal's structure and ground state.", "r²SCAN puts the magnetic metals Cr, Fe and Co too low in energy beside many of their compounds, so one that has been made can seem unstable, most of all where that element is among its competing phases.", "r²SCAN can give a metal moments that are too large, or that the real one lacks, and can choose the wrong order."], "caution": "The crystal's structure or ground state is in some doubt; see the notes after the results.", "values": {"mean_charges_e": {"La": 1.47, "Fe": -0.03, "Ge": -0.23}, "charges_of_unlike_sites_e": {"Ge1": -0.26, "Ge2": -0.21}, "mean_basin_volumes_Å3": {"La": 19.9, "Fe": 12.1, "Ge": 18.1}}, "structure": {"cell": {"a": 6.37, "c": 8.716}, "sites": [["La", "2a", 0, 0, 0], ["Fe", "8i", 0.1554, 0.1554, 0.4108], ["Ge", "4c", 0, 0.5, 0], ["Ge", "8i", 0.1898, 0.1898, 0.6982]], "relaxed_in": "r²SCAN", "starting_structure": "a guess, made by putting other elements into a known structure and scaling its cell"}, "ground_state": {"method": "r²SCAN", "program": "our DFT code", "energy_above_hull_meV_per_atom": 120, "magnetic_order": "antiferromagnetic"}, "notes_on_the_results": {"notes": ["The remaining notes are on the crystal's structure and ground state.", "In its magnetic order, a distortion shifts atoms by up to 0.03 Å, which is averaged out in the structure that is given."]}, "run_times": {"this_property": ["Our DFT code, r²SCAN single point with Bader charges (22 atoms, 256 k-points, spin-polarised): 1.9 min on 16 vCPUs (AMD EPYC)."]}}